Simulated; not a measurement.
{"formula": "PrFe4P12", "space_group": "Im-3", "property": "the elastic constants, and the bulk, shear and Young's moduli", "method": {"name": "small strains, starting from the crystal as relaxed in MS2", "program": "VASP 6.6.1", "run_in": "MS2", "as_run": ["VASP strained the relaxed crystal, in MS2."], "in_general": "The cell is strained slightly along each independent direction, its atoms are relaxed, and the elastic constants are read from the stresses, in the ground state's own method and magnetic order. The moduli are Hill's means for a dense polycrystal at 0 K. They say how a perfect crystal gives at first, and nothing of when it yields or breaks. Our DFT code, VASP or ABINIT gives the forces and stresses, and our own scripts fit the constants to them. Outside our DFT code they also relax the atoms, and they correct VASP's stress for its cutoff.", "caveats": ["Our PAW files hold the 4f electrons of Pr in the core, as those of a trivalent ion, so its 4f moments and levels are left out unless a method treats that shell by name."]}, "notes": ["VASP strained the relaxed crystal, in MS2."], "structure": {"cell": {"a": 7.782}, "sites": [["Pr", "2a", 0, 0, 0], ["Fe", "8c", 0.25, 0.25, 0.25], ["P", "24g", 0, 0.1476, 0.3552]], "relaxed_in": "MS2", "starting_structure": "a measured one from the Crystallography Open Database"}, "values": {"bulk_modulus_in_GPa": 160, "shear_modulus_in_GPa": 128, "Young's_modulus_in_GPa": 303}, "notes_on_the_results": {"notes": ["Elastic constants in GPa (atoms relaxed under strains of about 2%): C₁₁ = 342, C₁₂ = 68.6, C₄₄ = 122.", "A polycrystal, by Hill's mean: bulk modulus 160 GPa, shear modulus 128 GPa, Young's modulus 303 GPa, Poisson's ratio 0.18."]}, "run_times": {"this_calculation": ["The learned potential PET-OMat, finite-difference Hessian to precondition DFT's relaxation, 2 runs (17 atoms): 12 s each on 4 vCPUs (AMD EPYC).", "VASP, MS2 relaxation in a fixed cell for the elastic constants, 2 runs (17 atoms, 9×9×9 k-mesh): 33 min (3 steps) and 50 min (4 steps) on 32 vCPUs (AMD EPYC).", "Together these used 44 vCPU-hours."]}}